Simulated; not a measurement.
{"formula": "NiAuSn", "space_group": "Pnma", "property": "plasma frequency and Fermi velocity", "method": {"name": "r²SCAN", "program": "The DFT code and BoltzTraP2 26.3.1", "known_error": "In our tests on 28 metals, its plasma frequencies missed the measured ones by 13% in the median and were mostly too high, most of all in the magnets Fe and FeSn, at 1.7 and 2.6 times the measured."}, "notes": ["BoltzTraP2 interpolated the bands from 1104 irreducible k-points. The sums over the Fermi surface are at 300 K, without spin–orbit coupling. The plasma frequency is Drude's, unscreened. All electrons are taken to have one mean free path λ, which isn't calculated. Correlations that make electrons heavier are left out."], "structure": {"cell": {"a": 8.438, "b": 4.083, "c": 6.123}, "sites": [["Ni", "4c", 0.1062, 0.25, 0.0049], ["Au", "4c", 0.3866, 0.25, 0.7981], ["Sn", "4c", 0.3556, 0.25, 0.2503]], "relaxed_in": "r²SCAN", "starting_structure": "a calculated one from the Alexandria database"}, "values": {"plasma_frequency_eV": 4.84, "rms_fermi_velocity_1e5_m_per_s": 6.01, "resistivity_times_mean_free_path_1e-16_ohm_m2": 13.3, "lowest_plasma_frequency_eV": 4.07, "highest_plasma_frequency_eV": 5.62, "resistivity_times_mean_free_path_along_best_axis_1e-16_ohm_m2": 9.91, "resistivity_times_mean_free_path_along_worst_axis_1e-16_ohm_m2": 17.4}, "ground_state": {"method": "r²SCAN", "program": "dft", "energy_above_hull_meV_per_atom": 6, "magnetic_order": "none"}, "notes_on_the_results": {"notes": ["The plasma frequency is 5.62 eV along b, 4.72 along c and 4.07 along a, with a root mean square of 4.84. On their own k-mesh, these sums have 0.44 states per eV and atom at the Fermi level.", "The resistivity times λ is 9.91 × 10⁻¹⁶ Ω m² along b, 14.8 along c and 17.4 along a, with a harmonic mean of 13.3."]}, "run_times": {"this_property": ["r²SCAN single point with band energies, 8 runs (12 atoms, 210 k-points): from 12 s (bands at 75 k-points) to 25 s (bands at 552 k-points) on 16 vCPUs (AMD EPYC), summing to 2.7 min.", "BoltzTraP2, band interpolation and Boltzmann transport, 4 runs (12 atoms, 8 bands): from 7 s (75 irreducible k-points) to 15 s (1,104 irreducible k-points) on 4 vCPUs (AMD EPYC), summing to 38 s.", "Together these used 46 vCPU-minutes."]}}